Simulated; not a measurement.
{"formula": "NbSnSb", "space_group": "Fmmm", "property": "Mössbauer parameters", "of": {"nucleus": "121Sb"}, "method": {"name": "r²SCAN", "program": "dft", "known_error": "In our tests its isomer shifts missed 16 measured ones by 0.5 mm/s on average, and its quadrupole couplings missed 83 measured ones of various elements, three of them Sb's, by 10% in the median."}, "notes": ["The parameters are for atoms at rest. Velocities are for the γ ray of 37.13 keV. The coupling is eQVzz, for the ground level's tabulated quadrupole moment Q of −543 mb (Stone, IAEA, INDC(NDS)-0833, 2021).", "The isomer shift is against InSb, from the density at the nucleus by a straight line that is fitted to the measured shifts of 16 sites. In our tests that line put InSb itself at +0.47 mm/s, and not at zero. How well it ranks similar crystals hasn't been tested.", "Spin–orbit coupling is left out, which can move the gradients at and beside Sn and Sb. In our tests it moved some heavy elements' by next to nothing, and Bi's in Bi₂Se₃ by over half.", "The remaining notes are on the crystal's structure and ground state.", "r²SCAN puts grey tin, the reference for Sn, about 0.1 eV per atom too far below white tin, the metal (against the real difference in Mehl et al., arXiv:2010.07168). So a metal's formation energy can be about 0.1 eV too high for each Sn atom, as our fit to measured intermetallics also finds, with a wide scatter. That changes its energy above the hull only where elemental Sn is a competing phase."], "caution": "The crystal's structure or ground state is in some doubt; see the notes after the results.", "values": {"sites": {"Sb": {"isomer_shift_mm_per_s": 0.09, "quadrupole_coupling_mm_per_s": 7.87, "Vzz_1e21_V_per_m2": -17.9, "asymmetry": 0.55, "Vzz_axis": "along b"}}}, "structure": {"cell": {"a": 5.711, "b": 9.456, "c": 9.831}, "sites": [["Nb", "8f", 0.25, 0.25, 0.25], ["Sn", "8h", 0, 0.1539, 0], ["Sb", "8i", 0, 0, 0.3507]], "relaxed_in": "r²SCAN", "starting_structure": "a calculated one from the Materials Project"}, "ground_state": {"method": "r²SCAN", "program": "dft", "energy_above_hull_meV_per_atom": 36, "magnetic_order": "none"}, "notes_on_the_results": {"notes": ["By Löwdin's projections, Sb's valence shell holds 1.59 s and 3.28 p electrons, of which the p orbital along the axis of Vzz holds 1.19 electrons, and the two across it 1.05 each on average. These counts move charge from anions to cations, so they compare only between sites with like neighbours, and to about 0.03 electron. In our tests an imbalance of under 0.2 electron followed the gradient poorly. In a few test crystals an s electron was worth about −19 mm/s of shift, and a p electron +1.", "The remaining notes are on the crystal's structure and ground state.", "Another structure of this formula, one from Alexandria in space group Fddd, lies 16 meV per atom below the crystal."]}, "run_times": {"this_property": ["r²SCAN single point with electric field gradients (6 atoms, 2,880 k-points): 14 s on 16 vCPUs (AMD EPYC).", "r²SCAN single point with electric field gradients (6 atoms, 1,372 k-points): 28 s on 4 vCPUs (AMD EPYC).", "r²SCAN single point (6 atoms, 9×9×9 k-mesh): 22 s on 4 vCPUs (AMD EPYC).", "Together these used 7.1 vCPU-minutes."]}}